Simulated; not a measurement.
{"formula": "Li2CeS3", "space_group": "C2/c", "property": "band gap", "method": {"name": "HSE06, without phonons or spin–orbit coupling, but for the values that name the coupling", "program": "dft", "known_error": "In our three tests on gaps that end in an empty f level, HSE06 without spin–orbit coupling lay 0 to 1.1 eV above the measured optical gap."}, "notes": ["The change that spin–orbit coupling makes to the gap is from HSE06 made self-consistent with it.", "Coordinates of k are in the reciprocal axes of the conventional cell.", "The remaining notes are on the crystal's structure and ground state.", "r²SCAN leaves the 4f electron of trivalent Ce at the Fermi level, which can make an insulator a metal. A partly filled 4f shell has several states in r²SCAN, and a calculation can end in one that is up to 0.1 eV per atom above the lowest."], "caution": "The crystal's structure or ground state is in some doubt; see the notes after the results.", "structure": {"cell": {"a": 6.559, "b": 11.591, "c": 6.784, "beta": 109.57}, "sites": [["Li", "4e", 0, 0.2437, 0.25], ["Li", "4e", 0, 0.5819, 0.25], ["Ce", "4e", 0, 0.9122, 0.25], ["S", "4c", 0.25, 0.25, 0], ["S", "8f", 0.2459, 0.08, 0.5012]], "relaxed_in": "r²SCAN", "starting_structure": "a calculated one from the Alexandria database"}, "values": {"band_gap_eV": 2.05, "gap_type": "indirect", "valence_top_at": "zone-boundary point k = (0, 1, 0)", "conduction_bottom_at": "Γ", "least_direct_gap_eV": 2.2, "least_direct_gap_at": "zone-boundary point k = (0, 1, 0)", "band_gap_with_spin_orbit_eV": 1.93, "least_direct_gap_with_spin_orbit_eV": 2.07}, "ground_state": {"method": "r²SCAN", "program": "dft", "energy_above_hull_meV_per_atom": 14, "band_gap_eV": 1.24, "magnetic_order": "none"}, "notes_on_the_results": {"notes": ["The remaining notes are on the crystal's structure and ground state.", "Its Ce comes out tetravalent, with no moment, which is doubtful in a compound without N, O, F or Cl: in our tests Ce was trivalent in all 30 such compounds that had a gap and a measured structure, though most of their formulas ask for that. So the real crystal, if it exists, may have moments on Ce, and then a narrower gap or none, whatever the method's usual error."]}, "run_times": {"this_property": ["HSE06 single point with band energies, 2 runs (12 atoms): 81 s (3×3×3 k-mesh, bands at 6 k-points) and 98 s (4×4×4 k-mesh, bands at 1 k-point) on 16 vCPUs (Intel Xeon).", "r²SCAN+SOC single point with band energies (12 atoms, 3×3×3 k-mesh, with a search for the band edges over many further k-points): 5 s on 16 vCPUs (Intel Xeon).", "HSE06+SOC single point with band energies (12 atoms, 3×3×3 k-mesh, bands at 1 k-point): 7.2 min on 16 vCPUs (Intel Xeon).", "Together these used 2.7 vCPU-hours."]}}